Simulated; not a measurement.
{"formula": "Sc4SiSe2", "space_group": "Cmcm", "property": "plasma frequency and Fermi velocity", "method": {"name": "r²SCAN", "program": "The DFT code and BoltzTraP2 26.3.1", "known_error": "In our tests on 28 metals, its plasma frequencies missed the measured ones by 13% in the median and were mostly too high, most of all in the magnets Fe and FeSn, at 1.7 and 2.6 times the measured."}, "notes": ["BoltzTraP2 interpolated the bands from 949 irreducible k-points. The sums over the Fermi surface are at 300 K, without spin–orbit coupling. The plasma frequency is Drude's, unscreened. All electrons are taken to have one mean free path λ, which isn't calculated. Correlations that make electrons heavier are left out.", "These are the figures of the magnetic order that is given, and can change much with that order."], "caution": "The crystal's structure or ground state is in some doubt; see the notes after the results.", "structure": {"cell": {"a": 3.803, "b": 12.415, "c": 12.505}, "sites": [["Sc", "4a", 0, 0, 0], ["Sc", "4c", 0, 0.454, 0.25], ["Sc", "8f", 0, 0.2793, 0.6292], ["Si", "4c", 0, 0.1058, 0.25], ["Se", "8f", 0, 0.362, 0.0631]], "relaxed_in": "r²SCAN", "starting_structure": "a calculated one from the Alexandria database"}, "values": {"plasma_frequency_eV": 2.32, "rms_fermi_velocity_1e5_m_per_s": 2.65, "resistivity_times_mean_free_path_1e-16_ohm_m2": 25.4, "lowest_plasma_frequency_eV": 1.85, "highest_plasma_frequency_eV": 2.61, "resistivity_times_mean_free_path_along_best_axis_1e-16_ohm_m2": 20.6, "resistivity_times_mean_free_path_along_worst_axis_1e-16_ohm_m2": 38.9, "spin_polarisation_of_current_percent": 11}, "ground_state": {"method": "r²SCAN", "program": "dft", "energy_above_hull_meV_per_atom": 89, "magnetic_order": "ferromagnetic", "kind_of_order_is_decided_in_this_method": false}, "notes_on_the_results": {"notes": ["The plasma frequency is 2.61 eV along a, 2.45 along b and 1.85 along c, with a root mean square of 2.32.", "The resistivity times λ is 20.6 × 10⁻¹⁶ Ω m² along a, 22.8 along b and 38.9 along c, with a harmonic mean of 25.4.", "The mean plasma frequency is 1.73 eV for the majority spin and 1.55 eV for the minority spin, which add in squares. In these sums the two spins have 0.37 and 0.25 states per eV and atom, with root-mean-square velocities of 2.56 and 2.78 × 10⁵ m/s. With one relaxation time, the current's spin polarisation is 11%, in favour of the majority spin.", "The remaining notes are on the crystal's structure and ground state.", "The magnetic order is undecided, since the lowest states are too close to rank with confidence. DFT often gives a metal weak moments that the real one lacks, so this one's may not be real."]}, "run_times": {"this_property": ["r²SCAN single point with band energies, 8 runs (14 atoms, 324 k-points, spin-polarised): from 65 s (bands at 147 k-points) to 2.1 min (bands at 474 k-points) on 16 vCPUs (AMD EPYC), summing to 13 min.", "BoltzTraP2, band interpolation and Boltzmann transport, 4 runs (14 atoms): from 5 s (14 bands, 66 irreducible k-points) to 8 s (15 bands, 949 irreducible k-points) on 4 vCPUs (AMD EPYC), summing to 24 s.", "Together these used 3.5 vCPU-hours."]}}